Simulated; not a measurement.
{"formula": "K2CeSc2S6", "space_group": "C2/m", "property": "spin–orbit splittings at the band edges", "method": {"name": "r²SCAN with spin–orbit coupling", "program": "dft", "known_error": "In our tests on 11 semiconductors with no atom heavier than tellurium, r²SCAN's split-off energies were typically 5% under the measured ones (in Carrier and Wei, arXiv:cond-mat/0403409), while its gaps are usually too narrow, and its spin splittings have had only one test against measurement (Sakano et al., arXiv:1205.3005)."}, "notes": ["The bands, and so the gap, were made self-consistent with spin–orbit coupling, with no atom moved.", "The crystal has an inversion, which with time reversal keeps every level twofold, so no band's spins are split.", "The remaining notes are on the crystal's structure and ground state.", "r²SCAN leaves the 4f electron of trivalent Ce at the Fermi level, which can make an insulator a metal. A partly filled 4f shell has several states in r²SCAN, and a calculation can end in one that is up to 0.1 eV per atom above the lowest.", "The gap in r²SCAN+rVV10 is typically 20 to 30% too narrow, by our tests."], "caution": "The crystal's structure or ground state is in some doubt; see the notes after the results.", "structure": {"cell": {"a": 6.645, "b": 11.596, "c": 7.7, "beta": 106.63}, "sites": [["K", "4g", 0, 0.1652, 0], ["Ce", "2c", 0, 0, 0.5], ["Sc", "4h", 0, 0.3333, 0.5], ["S", "4i", 0.2818, 0, 0.3061], ["S", "8j", 0.2356, 0.1733, 0.693]], "relaxed_in": "r²SCAN+rVV10", "starting_structure": "a calculated one from the Alexandria database"}, "values": {"r²SCAN_gap_without_the_coupling_eV": 1.4, "r²SCAN_gap_with_the_coupling_eV": 1.33, "valence_top_at": "Γ", "conduction_bottom_at": "Γ", "valence_spin_splitting_meV": 0, "valence_spin_splitting_coefficient_α_eV_Å": 0, "conduction_spin_splitting_meV": 0, "conduction_spin_splitting_coefficient_α_eV_Å": 0}, "ground_state": {"method": "r²SCAN+rVV10", "program": "dft", "energy_above_hull_meV_per_atom": 33, "magnetic_order": "none"}, "notes_on_the_results": {"notes": ["Without the coupling, neither edge is a threefold level that lies clear of the other bands, so no split-off energy is given.", "The remaining notes are on the crystal's structure and ground state.", "Its Ce comes out tetravalent, with no moment, which is doubtful in a compound without N, O, F or Cl: in our tests Ce was trivalent in all 30 such compounds that had a gap and a measured structure, though most of their formulas ask for that. So the real crystal, if it exists, may have moments on Ce, and then a narrower gap or none, whatever the method's usual error."]}, "run_times": {"this_property": ["r²SCAN single point, 2 runs (11 atoms): 10 s (40 k-points) and 33 s (180 k-points) on 4 vCPUs (Intel Xeon).", "r²SCAN single point with band energies (11 atoms, 40 k-points, bands at 93 k-points): 18 s on 16 vCPUs (Intel Xeon).", "r²SCAN single point with band energies (11 atoms, 40 k-points, bands at 49 k-points): 27 s on 4 vCPUs (Intel Xeon).", "r²SCAN+SOC single point with band energies (11 atoms, 40 k-points, with a search for the band edges over many further k-points): 13 s on 16 vCPUs (AMD EPYC).", "Together these used 13 vCPU-minutes."]}}